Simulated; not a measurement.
{"formula": "ZrRh5Ga4", "space_group": "P4/mmm", "property": "relaxed structure and formation energy", "method": {"name": "r²SCAN", "program": "dft", "known_error": "On alloys and other crystals with few anions or none in our tests, it missed measured formation enthalpies by 0.05 eV per atom and volumes by 1.5% on average. Its competing phases and elements may have used any of our builds. Put on one zero, their energies agreed within 0.13 meV per atom in nine of ten, but about one magnetic run in fifty ended in another state."}, "notes": ["A learned potential took the relaxation's first steps, and DFT finished it. No distortion of lower symmetry was looked for, except any that an order of spins or orbitals brings, so the crystal may be unstable against one.", "The hull is built from a list of measured and predicted phases of these elements, in the same method. Most of those were relaxed by a learned potential and then loosely by DFT, which in a few left the potential's cell as it was.", "In our tests the cohesive energies of 22 transition metals missed by 0.4 eV per atom on average, and a compound carries its elements' errors in proportion.", "The states at the Fermi level are averaged over about 0.1 eV.", "A label such as Rh1 counts that element's sites, in the structure's order.", "The formation energy is relative to ω-Zr (lower in r²SCAN than its usual form), fcc Rh and α-Ga.", "Our list of phases has no other structure of this formula, so none was compared."], "values": {"formation_energy_eV_per_atom": -0.764, "energy_above_hull_meV_per_atom": 50, "cohesive_energy_eV_per_atom": 5.19, "band_gap_eV": 0.0, "states_at_fermi_level_per_eV_per_atom": 0.34, "unenhanced_sommerfeld_coefficient_mJ_per_K2_per_mol_of_atoms": 0.8, "density_g_per_cm3": 10.28, "volume_Å3_per_atom": 14.3, "magnetic_order": "none", "dimensions_of_bonding": 3, "is_polar": false, "nearest_neighbours_Å": {"Rh–Ga": 2.56, "Zr–Rh": 2.88}, "neighbours": {"Zr": "8 Rh at 2.88 Å and 4 Zr at 2.99 Å", "Rh1": "8 Ga at 2.60 Å and 6 Rh at 2.99 Å", "Rh2": "4 Ga at 2.56 Å, 4 Zr at 2.88 Å and 5 Rh (4 at 2.99 and 1 at 3.05 Å)", "Rh3": "8 Ga (4 at 2.57 and 4 at 2.65 Å) and 6 Rh (5 at 2.99 and 1 at 3.05 Å)", "Ga1": "8 Rh (4 at 2.56 and 4 at 2.65 Å) and 5 Ga (4 at 2.99 and 1 at 3.07 Å)", "Ga2": "8 Rh (4 at 2.57 and 4 at 2.60 Å) and 6 Ga (4 at 2.99, 1 at 3.05 and 1 at 3.07 Å)"}, "shortest_distances_of_other_pairs_Å": {"Zr–Ga": 3.41}, "lowest_mixture_of_other_formulas": [{"formula": "RhGa", "space_group": "Pm-3m", "share_of_atoms": 0.6, "formation_energy_eV_per_atom": -0.727, "structure_is_from": "the Materials Project"}, {"formula": "Rh2ZrGa", "space_group": "I4/mmm", "share_of_atoms": 0.4, "formation_energy_eV_per_atom": -0.945, "structure_is_from": "OQMD"}], "energy_above_that_mixture_meV_per_atom": 50}, "structure": {"cell": {"a": 2.989, "c": 16.006}, "sites": [["Zr", "1a", 0, 0, 0], ["Rh", "1d", 0.5, 0.5, 0.5], ["Rh", "2h", 0.5, 0.5, 0.1227], ["Rh", "2h", 0.5, 0.5, 0.313], ["Ga", "2g", 0, 0, 0.2131], ["Ga", "2g", 0, 0, 0.4049]], "relaxed_in": "r²SCAN", "before_relaxation": {"source": "a calculated one from the Alexandria database", "space_group": "P4/mmm", "cell": {"a": 3.015, "c": 16.212}, "sites": [["Zr", "1a", 0, 0, 0], ["Rh", "1d", 0.5, 0.5, 0.5], ["Rh", "2h", 0.5, 0.5, 0.1217], ["Rh", "2h", 0.5, 0.5, 0.3124], ["Ga", "2g", 0, 0, 0.2125], ["Ga", "2g", 0, 0, 0.4048]]}}, "notes_on_the_results": {"notes": ["No lower state came from starting with parallel or opposed spins."]}, "run_times": {"relaxation_and_ground_state": ["The learned potential PET-MAD, first guess at the structure, which DFT may not use (10 atoms): 12 s on 4 vCPUs (AMD EPYC).", "r²SCAN single point, 6 runs (10 atoms): from 9 s (288 k-points, light settings) to 18 s (288 k-points, spin-polarised, light settings) on 4 vCPUs (AMD EPYC), summing to 84 s.", "r²SCAN single point, 4 runs (20 atoms, 144 k-points, spin-polarised, light settings): 12 to 28 s each on 16 vCPUs, summing to 77 s.", "r²SCAN relaxation (10 atoms, 288 k-points, 4 steps): 7 s on 16 vCPUs (AMD EPYC).", "r²SCAN single point with band energies (10 atoms, 324 k-points, bands at 169 k-points): 9 s on 16 vCPUs (AMD EPYC).", "Together these used 31 vCPU-minutes."]}}